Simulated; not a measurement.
{"formula": "CaPdAl", "space_group": "Imma", "property": "electric field gradients and quadrupole couplings", "method": {"name": "r²SCAN", "program": "our DFT code", "known_error": "In our tests on 74 crystals, 83 quadrupole couplings of various elements lay typically 10% from the measured ones, and within 25% four times in five, though small ones can be far off."}, "notes": ["The gradients are for atoms at rest. Vzz is the tensor's principal value of largest size. A coupling is the size of eQVzz/h, for the isotope's tabulated quadrupole moment Q (Stone, IAEA, INDC(NDS)-0833, 2021).", "The gradient at Pd is what is left of large parts that cancel. In our repeats of gradients over 0.3 × 10²¹ V/m² that passed our other checks, our DFT code's and VASP's sizes differed by over a quarter at 3 of 36 sites of Pd and 12 of 55 of Pt."], "caution": "Some of these results are doubtful; see the notes after them.", "values": {"sites": {"Ca": {"Vzz_1e21_V_per_m2": 0.54, "asymmetry": 0.18, "isotope": "43Ca", "quadrupole_coupling_size_MHz": 0.529, "highest_NQR_line_MHz": 0.113}, "Pd": {"Vzz_1e21_V_per_m2": -5.76, "asymmetry": 0.89, "isotope": "105Pd", "quadrupole_coupling_size_MHz": 91.9, "highest_NQR_line_MHz": 24.8}, "Al": {"Vzz_1e21_V_per_m2": 0.45, "asymmetry": 0.93, "Vzz_axis": "towards a neighbouring Al", "isotope": "27Al", "quadrupole_coupling_size_MHz": 1.61, "highest_NQR_line_MHz": 0.431}}}, "structure": {"cell": {"a": 5.452, "b": 5.703, "c": 7.462}, "sites": [["Ca", "4e", 0, 0.25, 0.632], ["Pd", "4a", 0, 0, 0], ["Al", "4c", 0.25, 0.25, 0.25]], "relaxed_in": "r²SCAN", "starting_structure": "a calculated one from the Alexandria database"}, "ground_state": {"method": "r²SCAN", "program": "our DFT code", "energy_above_hull_meV_per_atom": 36, "magnetic_order": "none"}, "notes_on_the_results": {"notes": ["At Al, a coarser mesh of k-points changes the gradient by 5%.", "By Löwdin's projections, Al's p orbital along the axis of Vzz holds 0.76 electrons, and the two across it 0.87 each on average. These counts move charge from anions to cations, so they compare only between sites with like neighbours, and to about 0.03 electron. In our tests an imbalance of under 0.2 electron followed the gradient poorly.", "At Ca and Pd, a coarser mesh of k-points may change the gradient by up to a quarter, or by 0.04 × 10²¹ V/m² where it is small.", "Where the asymmetry is near 1, Vzz's sign and axis say little.", "The remaining notes are on the crystal's structure and ground state.", "The crystal lies 36 meV per atom above another structure of this formula, one from the Materials Project in space group Pbcm."]}, "run_times": {"this_property": ["Our DFT code, r²SCAN single point with electric field gradients (6 atoms, 15×15×15 k-mesh): 21 s on 16 vCPUs (Intel Xeon).", "Our DFT code, r²SCAN single point with electric field gradients (6 atoms, 1,536 k-points): 33 s on 4 vCPUs (Intel Xeon).", "Our DFT code, r²SCAN single point (6 atoms, 9×9×9 k-mesh): 32 s on 4 vCPUs (Intel Xeon).", "Together these used 9.9 vCPU-minutes."]}}